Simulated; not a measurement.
{"formula": "WNi2Zn", "space_group": "P4/mmm", "property": "plasma frequency and Fermi velocity", "method": {"name": "r²SCAN", "program": "The DFT code and BoltzTraP2 26.3.1", "known_error": "In our tests on 28 metals, its plasma frequencies missed the measured ones by 13% in the median and were mostly too high, most of all in the magnets Fe and FeSn, at 1.7 and 2.6 times the measured."}, "notes": ["BoltzTraP2 interpolated the bands from 6660 irreducible k-points. The sums over the Fermi surface are at 300 K, without spin–orbit coupling. The plasma frequency is Drude's, unscreened. All electrons are taken to have one mean free path λ, which isn't calculated. Correlations that make electrons heavier are left out."], "values": {"plasma_frequency_eV": 5.51, "rms_fermi_velocity_1e5_m_per_s": 4.74, "resistivity_times_mean_free_path_1e-16_ohm_m2": 8.53, "lowest_plasma_frequency_eV": 4.42, "highest_plasma_frequency_eV": 5.98, "resistivity_times_mean_free_path_along_best_axis_1e-16_ohm_m2": 7.52, "resistivity_times_mean_free_path_along_worst_axis_1e-16_ohm_m2": 11.6}, "structure": {"cell": {"a": 2.655, "c": 6.992}, "sites": [["W", "1a", 0, 0, 0], ["Ni", "2h", 0.5, 0.5, 0.2623], ["Zn", "1b", 0, 0, 0.5]], "relaxed_in": "r²SCAN", "starting_structure": "a calculated one from the Alexandria database"}, "ground_state": {"method": "r²SCAN", "program": "dft", "energy_above_hull_meV_per_atom": 58, "magnetic_order": "none"}, "notes_on_the_results": {"notes": ["The plasma frequency is 5.98 eV in the ab plane and 4.42 along c, with a root mean square of 5.51. On their own k-mesh, these sums have 0.64 states per eV and atom at the Fermi level.", "The resistivity times λ is 7.52 × 10⁻¹⁶ Ω m² in the ab plane and 11.6 along c, with a harmonic mean of 8.53."]}, "run_times": {"this_property": ["r²SCAN single point with band energies, 7 runs (4 atoms, 864 k-points): from 11 s (bands at 147 k-points) to 17 s (bands at 910 k-points) on 4 vCPUs (AMD EPYC), summing to 94 s.", "r²SCAN single point with band energies, 5 runs (4 atoms, 864 k-points): from 7 s (bands at 1,197 k-points) to 13 s (bands at 2,220 k-points) on 16 vCPUs (AMD EPYC), summing to 50 s.", "BoltzTraP2, band interpolation and Boltzmann transport, 4 runs (4 atoms, 5 bands): from 10 s (147 irreducible k-points) to 43 s (2,394 irreducible k-points) on 4 vCPUs (Intel Xeon), summing to 79 s.", "BoltzTraP2, band interpolation and Boltzmann transport (4 atoms, 5 bands, 6,660 irreducible k-points): 4.9 min on 32 vCPUs (AMD EPYC).", "Together these used 3.0 vCPU-hours."]}}